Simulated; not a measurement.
{"formula": "BaBr2·H2O", "space_group": "Pnma", "property": "refractive index and optical absorption", "method": {"name": "r²SCAN by independent particles, moved to HSE06's gap, without excitons, local fields, phonons or spin–orbit coupling", "program": "dft", "known_error": "In our tests on 54 crystals with direct gaps over 1.2 eV, it missed the refractive index measured below the gap by 3% on average, while Abbe numbers were about a quarter too high, and absorption near the edge was often only half the measured."}, "notes": ["The remaining notes are on the crystal's structure and ground state.", "The gap in r²SCAN is typically 20 to 30% too narrow, by our tests."], "caution": "Some of these results are doubtful; see the notes after them.", "structure": {"cell": {"a": 11.666, "b": 4.617, "c": 9.477}, "sites": [["Ba", "4c", 0.1905, 0.25, 0.1149], ["O", "4c", 0.168, 0.25, 0.6096], ["H", "4c", 0.1091, 0.25, 0.6822], ["H", "4c", 0.1242, 0.25, 0.5226], ["Br", "4c", 0.3848, 0.25, 0.85], ["Br", "4c", 0.3972, 0.25, 0.3808]], "relaxed_in": "r²SCAN", "starting_structure": "a guess, made by putting other elements into another crystal's structure, and relaxing or resizing it with learned potentials"}, "values": {"refractive_index_at_long_wavelengths": 1.77, "electronic_permittivity": 3.14, "refractive_index_at_589_nm": 1.8, "refractive_index_at_589_nm_by_polarisation": {"along a": 1.8, "along b": 1.8, "along c": 1.81}, "birefringence_at_long_wavelengths": 0.012, "birefringence_at_589_nm": 0.012, "abbe_number": 36, "onset_of_direct_absorption_at_1_per_μm_eV": 5.76, "onset_above_band_gap_eV": 0.1, "onset_of_direct_absorption_at_10_per_μm_eV": 6.43, "direct_absorption_at_589_nm_per_μm": 0, "efficiency_of_an_ideal_solar_cell_0.5_μm_thick_by_direct_absorption_percent": 0.0}, "ground_state": {"method": "r²SCAN", "program": "dft", "energy_above_hull_meV_per_atom": 0, "magnetic_order": "none"}, "notes_on_the_results": {"notes": ["Every transition is moved up by 0.52 eV, which makes the least direct gap 5.66 eV, as in HSE06. That is also its band gap.", "The transition across r²SCAN's least direct gap, at Γ, is allowed: its Kane energy 2|p|²/m is 3.01 eV, as a mean over polarisations (9.0 along a, 0.00 along b and 0.00 along c). Another strong transition lies only 0.12 eV higher, and isn't counted.", "Some polarisation reaches 1 per μm at 5.67 eV, and at 5.99 eV all of them do, a spread of 0.31 eV. By axis, it is first reached at 5.67 eV along a, 5.79 eV along b and 5.99 eV along c.", "Up to 13 eV, the mean ε₂, smoothed by 0.1 eV, has peaks of 6.8 at 7.8 eV and 2.9 at 10.8 eV.", "Spin–orbit coupling, which is left out, narrows the least direct gap by 0.14 eV, and may move the onsets by as much.", "The onsets share the error of HSE06's gap. In our tests on crystals other than halides to which it gave 4 to 6 eV, HSE06 missed 14 measured band gaps by 0.4 eV on average, nearly always too narrow, and 28 edges of absorption by as much, either way."]}, "run_times": {"this_property": ["HSE06 single point with band energies (24 atoms, 12 k-points, bands at 4 k-points): 27 s on 16 vCPUs (Intel Xeon).", "r²SCAN single point with independent-particle optics (24 atoms, 36 k-points, 18-point k-mesh for the optics, 181 bands, k·p interpolation between the k-points): 2.3 min on 4 vCPUs (Intel Xeon).", "r²SCAN single point with independent-particle optics (24 atoms, 36 k-points, 1 k-point for the optics, 76 empty bands): 48 s on 4 vCPUs (Intel Xeon).", "Together these used 20 vCPU-minutes."]}}